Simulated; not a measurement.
{"formula": "C18H26F12HgN2P2S2", "space_group": "P-1", "property": "refractive index and optical absorption", "method": {"name": "r²SCAN+rVV10 by independent particles, moved to HSE06's gap, without excitons, local fields, phonons or spin–orbit coupling", "program": "dft", "known_error": "In our tests on three crystals of molecules or rare-gas atoms the refractive index was 6 to 9% too high, partly because their relaxed cells are denser than the measured ones."}, "notes": ["If p, d or f levels of Hg form a band edge, spin–orbit coupling mixes them, which can brighten a weak or forbidden transition, though not one that parity forbids, and can shrink the spread between polarisations.", "The onsets rest on HSE06's gap, which is too narrow in such crystals, and leave out excitons, which lower a real edge and so take back much of that error, or reverse it. In our two tests, that gap lay 0.3 and 0.4 eV above the measured edge of absorption.", "Coordinates of k are in the reciprocal axes of the conventional cell.", "The remaining notes are on the crystal's structure and ground state.", "In a crystal of molecules, the gap in r²SCAN+rVV10 was typically 35 to 45% narrower than by G₀W₀ in our tests."], "values": {"refractive_index_at_long_wavelengths": 1.7, "electronic_permittivity": 2.91, "refractive_index_at_589_nm": 1.75, "refractive_index_at_589_nm_by_polarisation": {"at 41° from a": 1.59, "at 50° from b": 1.76, "at 41° from b": 1.88}, "birefringence_at_long_wavelengths": 0.24, "birefringence_at_589_nm": 0.284, "abbe_number": 22, "onset_of_direct_absorption_at_1_per_μm_eV": 3.95, "onset_above_band_gap_eV": 0.2, "onset_of_direct_absorption_at_10_per_μm_eV": 4.21, "direct_absorption_at_589_nm_per_μm": 0, "efficiency_of_an_ideal_solar_cell_0.5_μm_thick_by_direct_absorption_percent": 0.1}, "structure": {"cell": {"a": 5.954, "b": 8.333, "c": 12.905, "alpha": 74.58, "beta": 81.85, "gamma": 87}, "sites": [["N", "2i", 0.3839, 0.6832, 0.6791], ["H", "2i", 0.0537, 0.6774, 0.6391], ["H", "2i", 0.0782, 0.7963, 0.7335], ["H", "2i", 0.0898, 0.5734, 0.7761], ["H", "2i", 0.1925, 0.5198, 0.0368], ["H", "2i", 0.3623, 0.552, 0.1905], ["H", "2i", 0.3725, 0.9513, 0.7592], ["H", "2i", 0.3654, 0.1696, 0.4329], ["H", "2i", 0.366, 0.4749, 0.3779], ["H", "2i", 0.3617, 0.5289, 0.5773], ["H", "2i", 0.3822, 0.9418, 0.6019], ["H", "2i", 0.3982, 0.4193, 0.7117], ["H", "2i", 0.3781, 0.8088, 0.5148], ["H", "2i", 0.4535, 0.0175, 0.0895], ["Hg", "1a", 0, 0, 0], ["C", "2i", 0.1305, 0.6831, 0.7096], ["C", "2i", 0.2893, 0.4166, 0.0808], ["C", "2i", 0.3107, 0.2671, 0.0509], ["C", "2i", 0.3871, 0.4353, 0.1685], ["C", "2i", 0.4358, 0.1362, 0.1096], ["C", "2i", 0.4512, 0.5268, 0.6455], ["C", "2i", 0.4503, 0.8278, 0.5833], ["C", "2i", 0.4657, 0.8463, 0.8033], ["C", "2i", 0.4921, 0.6969, 0.7737], ["P", "2i", 0.05, 0.8089, 0.3434], ["S", "2i", 0.1902, 0.2542, 0.9356], ["F", "2i", 0.0226, 0.9438, 0.228], ["F", "2i", 0.0386, 0.6591, 0.2865], ["F", "2i", 0.0607, 0.9593, 0.3993], ["F", "2i", 0.0744, 0.6744, 0.4579], ["F", "2i", 0.2233, 0.194, 0.6268], ["F", "2i", 0.3218, 0.8122, 0.3126]], "relaxed_in": "r²SCAN+rVV10", "starting_structure": "a measured one from the Crystallography Open Database"}, "ground_state": {"method": "r²SCAN+rVV10", "program": "dft", "energy_above_hull_meV_per_atom": 110, "magnetic_order": "none"}, "notes_on_the_results": {"notes": ["Every transition is moved up by 0.80 eV, which makes the least direct gap 3.76 eV, as in HSE06. That is also its band gap.", "The transition across r²SCAN+rVV10's least direct gap, at the zone-boundary point k = (0.5, 0, 0), is forbidden or nearly so: its Kane energy 2|p|²/m is under 0.01 eV. The first transition at that point whose mean Kane energy is 1 eV or more lies 0.87 eV higher.", "Some polarisation reaches 1 per μm at 3.82 eV, and at 4.87 eV all of them do, a spread of 1.05 eV. The first polarisation lies at 23° from b and the last at 34° from a, 74° apart.", "Up to 11 eV, the mean ε₂, smoothed by 0.1 eV, has peaks of 2.3 at 5.2 eV, 2.9 at 6.3 eV and 0.99 at 7.4 eV.", "The remaining notes are on the crystal's structure and ground state.", "Its volume ends 6% smaller than in the measured structure from which it began. The calculation leaves out thermal and zero-point expansion."]}, "run_times": {"this_property": ["HSE06 single point with band energies (63 atoms, 20 k-points, bands at 7 k-points): 58 s on 32 vCPUs (Intel Xeon).", "r²SCAN+rVV10 single point with independent-particle optics (63 atoms, 36 k-points, 18-point k-mesh for the optics, 267 bands, k·p interpolation between the k-points): 2.1 min on 16 vCPUs (Intel Xeon).", "r²SCAN+rVV10 single point with independent-particle optics (63 atoms, 36 k-points, 1 k-point for the optics, 88 empty bands): 59 s on 16 vCPUs (Intel Xeon).", "Together these used 81 vCPU-minutes."]}}